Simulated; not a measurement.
{"formula": "C12H12Cl3FN4O3S", "space_group": "P1", "property": "Bader charges", "method": {"name": "r²SCAN+rVV10, with Bader's analysis of the density", "program": "our DFT code", "known_error": "In our tests on over 100 crystals, our DFT code's and VASP's mean charges of an element differed by 0.01 e in the median, and by about 0.3 e at most, in perchlorates, where our DFT code's match a calculation with all the electrons."}, "notes": ["Sites are numbered by element in the order of the structure's list, and are given only where an element's atoms differ by 0.05 e or more.", "A Bader charge is not an oxidation state: in a salt it's usually smaller, and in an alloy it also counts how the atoms share the space.", "Our own script averages the atoms' charges, and gives any maximum of the density on a bond between two like atoms of a non-metal or metalloid to those atoms.", "The remaining notes are on the crystal's structure and ground state.", "In a crystal of molecules, the gap in r²SCAN+rVV10 was typically 35 to 45% narrower than by G₀W₀ in our tests."], "values": {"mean_charges_e": {"C": 0.36, "H": 0.27, "O": -1.42, "N": -1.34, "S": 3.36, "Cl": -0.2, "F": -0.68}, "charges_of_unlike_sites_e": {"C1": 1.2, "C2": 0.55, "C3": 1.76, "C4": 0.07, "C5": 0.11, "C6": 0.05, "C7": 0.11, "C8": -0.21, "C9": 0.03, "C10": 0.09, "C11": 0.06, "C12": 0.07, "C13": 0.06, "C14": 0.11, "C15": -0.2, "C16": 0.08, "C17": 0.06, "C18": 0.03, "C19": 0.07, "C20": 1.76, "C21": 1.2, "C22": 0.56, "C23": 0.49, "C24": 0.48, "H1": 0.55, "H2": 0.49, "H3": 0.12, "H4": 0.49, "H5": 0.08, "H6": 0.51, "H7": 0.52, "H8": 0.07, "H9": 0.1, "H10": 0.12, "H11": 0.1, "H12": 0.09, "H13": 0.13, "H14": 0.07, "H15": 0.52, "H16": 0.51, "H17": 0.07, "H18": 0.49, "H19": 0.11, "H20": 0.54, "H21": 0.5, "H22": 0.09, "H23": 0.1, "H24": 0.1}, "mean_basin_volumes_Å3": {"C": 8.7, "H": 4.7, "O": 18.5, "N": 15.3, "S": 5.2, "Cl": 29.2, "F": 15.4}}, "structure": {"cell": {"a": 7.49, "b": 8.109, "c": 13.691, "alpha": 73.94, "beta": 88.45, "gamma": 90.67}, "sites": [["C", "1a", 0, 0, 0], ["C", "1a", 0.0052, 0.4585, 0.8247], ["C", "1a", 0.0264, 0.3754, 0.1951], ["C", "1a", 0.0528, 0.1402, 0.9137], ["C", "1a", 0.1424, 0.0142, 0.7722], ["C", "1a", 0.1841, 0.1165, 0.8364], ["C", "1a", 0.2669, -0.0022, 0.6978], ["C", "1a", 0.2882, 0.7096, 0.2521], ["C", "1a", 0.3505, 0.1996, 0.8253], ["C", "1a", 0.3783, 0.4401, 0.5055], ["C", "1a", 0.4334, 0.0788, 0.6876], ["C", "1a", 0.4372, 0.5494, 0.5604], ["C", "1a", 0.4725, 0.1795, 0.7516], ["C", "1a", 0.493, 0.3908, 0.4368], ["C", "1a", 0.5518, 0.8291, 0.9745], ["C", "1a", 0.6113, 0.6127, 0.544], ["C", "1a", 0.668, 0.4573, 0.4201], ["C", "1a", 0.7256, 0.5703, 0.4738], ["C", "1a", 0.7914, 0.4182, 0.3436], ["C", "1a", 0.8064, 0.1703, 0.0599], ["C", "1a", 0.8376, 0.5521, 0.2527], ["C", "1a", 0.8449, 0.1055, 0.4401], ["C", "1a", 0.8725, 0.2646, 0.3537], ["C", "1a", 0.9711, 0.2929, 0.906], ["H", "1a", 0.0629, 0.1331, 0.2933], ["H", "1a", 0.0228, 0.7434, 0.0709], ["H", "1a", 0.1168, 0.5285, 0.846], ["H", "1a", 0.1558, 0.8175, 0.9627], ["H", "1a", 0.1597, 0.7084, 0.2175], ["H", "1a", 0.1869, 0.4478, 0.0688], ["H", "1a", 0.2078, 0.2334, 0.1396], ["H", "1a", 0.2822, 0.6268, 0.3297], ["H", "1a", 0.3922, 0.6687, 0.2071], ["H", "1a", 0.3488, 0.581, 0.616], ["H", "1a", 0.3841, 0.2798, 0.874], ["H", "1a", 0.4664, 0.8772, 0.026], ["H", "1a", 0.529, 0.0657, 0.6297], ["H", "1a", 0.5361, 0.9039, 0.896], ["H", "1a", 0.6246, 0.3087, 0.1165], ["H", "1a", 0.641, 0.0923, 0.1845], ["H", "1a", 0.6909, 0.8322, 0.9948], ["H", "1a", 0.6826, 0.7376, 0.2872], ["H", "1a", 0.7377, 0.0263, 0.4221], ["H", "1a", 0.7656, 0.4124, 0.9616], ["H", "1a", 0.8093, 0.8059, 0.1757], ["H", "1a", 0.8613, 0.6212, 0.4623], ["H", "1a", 0.886, 0.5369, 0.8163], ["H", "1a", 0.9681, 0.0327, 0.4528], ["O", "1a", 0.1951, 0.958, 0.3259], ["O", "1a", 0.3046, 0.612, 0.9573], ["O", "1a", 0.3174, 0.0315, 0.152], ["O", "1a", 0.5139, 0.9241, 0.2939], ["O", "1a", 0.5221, 0.5165, 0.0899], ["O", "1a", 0.612, 0.5607, 0.9118], ["N", "1a", 0.0664, 0.845, 0.0123], ["N", "1a", 0.1418, 0.347, 0.127], ["N", "1a", 0.69, 0.1949, 0.1287], ["N", "1a", 0.7715, 0.7078, 0.2379], ["N", "1a", 0.8474, 0.3059, 0.9776], ["N", "1a", 0.8816, 0.0188, 0.0714], ["N", "1a", 0.9496, 0.527, 0.18], ["N", "1a", 0.9893, 0.2447, 0.2805], ["S", "1a", 0.3321, 0.9212, 0.2563], ["S", "1a", 0.4935, 0.6137, 0.9844], ["Cl", "1a", 0.1589, 0.3682, 0.5224], ["Cl", "1a", 0.2132, 0.884, 0.6133], ["Cl", "1a", 0.4206, 0.2467, 0.3745], ["Cl", "1a", 0.6789, 0.2808, 0.7387], ["Cl", "1a", 0.691, 0.7416, 0.6155], ["Cl", "1a", 0.936, 0.914, 0.7819], ["F", "1a", 0.0472, 0.4305, 0.7315], ["F", "1a", 0.7968, 0.1458, 0.529]], "relaxed_in": "r²SCAN+rVV10", "starting_structure": "a measured one from the Crystallography Open Database"}, "ground_state": {"method": "r²SCAN+rVV10", "program": "our DFT code", "energy_above_hull_meV_per_atom": 248, "magnetic_order": "none"}, "notes_on_the_results": {"notes": ["The basins leave out 3% of the cell, where the density is under 0.001 electrons per bohr³."]}, "run_times": {"this_property": ["Our DFT code, r²SCAN+rVV10 single point with Bader charges (72 atoms, 60 k-points): 1.7 min on 16 vCPUs (Intel Xeon)."]}}